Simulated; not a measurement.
{"formula": "Tl4La3CeSe8", "space_group": "R-3m", "property": "band gap", "method": {"name": "HSE06, without phonons or spin–orbit coupling", "program": "dft", "known_error": "We have no test on such magnets, and in our tests on 44 magnetic insulators of 3d metals HSE06 missed the measured gap by 0.7 eV on average."}, "notes": ["Whether the gap is direct is left open, since the calculated cell is nearly 4 copies of a smaller one, whose bands it folds together.", "Spin–orbit coupling, which is left out, splits a partly filled f shell, and may change this gap markedly.", "The remaining notes are on the crystal's structure and ground state.", "r²SCAN leaves the 4f electron of trivalent Ce at the Fermi level, which can make an insulator a metal. A partly filled 4f shell has several states in r²SCAN, and a calculation can end in one that is up to 0.1 eV per atom above the lowest.", "r²SCAN+rVV10 can choose the wrong magnetic order, or give one to a crystal that really has none."], "caution": "The crystal's structure or ground state is in some doubt; see the notes after the results.", "structure": {"cell": {"a": 8.749, "c": 22.821}, "sites": [["Tl", "3a", 0, 0, 0], ["Tl", "9e", 0.5, 0, 0], ["La", "9d", 0.5, 0, 0.5], ["Ce", "3b", 0, 0, 0.5], ["Se", "6c", 0, 0, 0.2384], ["Se", "18h", 0.1654, 0.8346, 0.5714]], "relaxed_in": "r²SCAN+rVV10", "starting_structure": "a calculated one from the Alexandria database"}, "values": {"band_gap_eV": 2.03, "gap_type": null, "least_direct_gap_eV": null, "band_gap_with_spin_orbit_eV": null}, "ground_state": {"method": "r²SCAN+rVV10", "program": "dft", "energy_above_hull_meV_per_atom": 0, "band_gap_eV": 0.98, "band_gap_with_spin_orbit_eV": 0.92, "magnetic_order": "ferromagnetic", "kind_of_order_is_decided_in_this_method": false}, "notes_on_the_results": {"notes": ["HSE06 with spin–orbit coupling isn't set up here for magnets. The change that the coupling makes in r²SCAN+rVV10 would leave a gap of 1.96 eV, but what it does to this partly filled shell there needn't hold in HSE06.", "The remaining notes are on the crystal's structure and ground state.", "The magnetic order is undecided, since the lowest states are too close to rank with confidence."]}, "run_times": {"this_property": ["HSE06 single point with band energies (16 atoms, 16 k-points, bands at 5 k-points, spin-polarised): 12 min on 16 vCPUs (Intel Xeon)."]}}